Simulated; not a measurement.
{"formula": "Sr2ZnSbO6", "space_group": "I4/m", "property": "magnetocrystalline anisotropy and orbital moments", "method": {"name": "r²SCAN with spin–orbit coupling, by second variation with a local stand-in for r²SCAN's exchange–correlation kernel in the spins' response", "program": "dft", "known_error": "On 20 ferromagnetic metals in our tests, given their measured structures and orders, it had the measured easy direction for 15 and the anisotropy constant within a factor of two for 10, but another order can reverse its sign."}, "notes": ["These values belong to the calculated collinear order, which may well not be the real one, and another order would have others.", "The finest k-mesh has 2,744 points, with 79 empty bands and a smearing of 0.1 eV.", "An element's sites are numbered as they come in the structure.", "The remaining notes are on the crystal's structure and ground state.", "r²SCAN can give a metal moments that are too large, or that the real one lacks, and can choose the wrong order."], "caution": "The crystal's structure or ground state is in some doubt; see the notes after the results.", "values": {"anisotropy_constant_MJ_per_m3": null}, "structure": {"cell": {"a": 5.611, "c": 8.061}, "sites": [["Sr", "4d", 0, 0.5, 0.25], ["Zn", "2a", 0, 0, 0], ["Sb", "2b", 0, 0, 0.5], ["O", "4e", 0, 0, 0.2552], ["O", "8h", 0.2164, 0.2925, 0]], "relaxed_in": "r²SCAN", "starting_structure": "a calculated one from the Open Quantum Materials Database"}, "ground_state": {"method": "r²SCAN", "program": "dft", "energy_above_hull_meV_per_atom": 67, "magnetic_order": "ferromagnetic"}, "notes_on_the_results": {"notes": ["None of the figures below is given as a value, since it is an oxide or a halide that comes out as a metal, which is often false and then spoils the anisotropy.", "Spin–orbit coupling is added to the collinear state by second variation. In r²SCAN the spin moments within atomic spheres are Zn 0.09, O1 0.15, O2 0.15 μB. The net spin moment gives μ₀M = 0.09 T.", "The spins come out lying in the plane at right angles to c. Along c they cost 0.0076 meV per magnetic atom more, so K = −0.0096 MJ/m³, to within about 0.0019 from the k-points and their smearing.", "Orbital moments within atomic spheres, in second variation, with the spins along c and then along a, and positive where parallel to the atom's spin: Zn 0.007 and 0.006; O1 0.002 and 0.000 μB.", "The remaining notes are on the crystal's structure and ground state.", "The crystal's carriers and moments are those of holes in its anions' p bands. A functional without exact exchange spreads such holes too far, and so can a hybrid on the same symmetric structure. A real crystal would probably trap them, on single anions or in bonds between two, and not be a magnetic metal."]}, "run_times": {"this_property": ["r²SCAN single point with force-theorem magnetic anisotropy, 2 runs (10 atoms, 7×7×7 k-mesh, spin-polarised): 20 s and 48 s (14×14×14 k-mesh for the non-self-consistent bands) on 16 vCPUs (AMD EPYC).", "pymatgen, Ewald sums of magnetic dipoles: 2 s on 4 vCPUs (AMD EPYC).", "Together these used 18 vCPU-minutes."]}}